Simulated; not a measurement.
{"formula": "Mg2SnSiAs4", "space_group": "I-4", "property": "quasiparticle band gap", "method": {"name": "G₀W₀ from r²SCAN, without phonons or spin–orbit coupling, but for the values that name the coupling", "program": "dft", "known_error": "In our tests on 16 semiconductors with heavy atoms, none an oxide, G₀W₀ from r²SCAN missed the measured band gap by 0.2 eV on average without spin–orbit coupling, and by 0.13 with it."}, "notes": ["Those differ slightly, which adds to the error of any difference between the runs, and can by itself fail a check.", "For the gap with spin–orbit coupling, each band edge is moved as the coupling moves it in r²SCAN.", "The DFT code gives the quasiparticle levels, and our own scripts extrapolate them in plane waves and k-points and interpolate them onto a denser mesh of k-points."], "values": {"band_gap_eV": 2.12, "gap_type": "direct", "valence_top_at": "Γ", "conduction_bottom_at": "Γ", "least_direct_gap_eV": 2.12, "numerical_error_eV": 0.06, "quasiparticle_weight_at_valence_top": 0.77, "quasiparticle_weight_at_conduction_bottom": 0.78, "gap_between_the_same_states_in_r²SCAN_eV": 1.61, "gap_between_the_same_states_with_bare_exchange_eV": 6.6, "band_gap_with_spin_orbit_eV": 2.05, "least_direct_gap_with_spin_orbit_eV": 2.05}, "structure": {"cell": {"a": 5.979, "c": 11.294}, "sites": [["Mg", "2a", 0, 0, 0], ["Mg", "2c", 0, 0.5, 0.25], ["Sn", "2b", 0, 0, 0.5], ["Si", "2d", 0, 0.5, 0.75], ["As", "8g", 0.2297, 0.268, 0.8665]], "relaxed_in": "r²SCAN+rVV10", "starting_structure": "a calculated one from the Open Quantum Materials Database"}, "ground_state": {"method": "r²SCAN+rVV10", "program": "dft", "energy_above_hull_meV_per_atom": 3, "band_gap_eV": 1.59, "band_gap_with_spin_orbit_eV": 1.53, "magnetic_order": "none"}, "notes_on_the_results": {"notes": ["G₀W₀ starts from r²SCAN without rVV10, whose gap on this structure is 1.61 eV.", "On 64 k-points, with the screening and the empty bands cut off at 100 eV, G₀W₀'s gap is an unconverged 2.13 eV. Extrapolating the mesh, from 32 and 64 points, changes that by +0.02 eV. Extrapolating the basis, by runs with harder PAW files and cutoffs of up to 260 eV on a coarser mesh, and by a remainder that is fitted to higher cutoffs in small cells, changes it by −0.03 eV. The numerical error is about ±0.06 eV, mostly from the basis."]}, "run_times": {"this_property": ["G₀W₀@r²SCAN quasiparticle energies with their ground state, 3 runs (8 atoms, 507 bands, 100 eV screening cutoff): from 12 s (4 k-points) to 51 s (32 k-points) on 4 vCPUs (AMD EPYC), summing to 87 s.", "G₀W₀@r²SCAN quasiparticle energies with their ground state (8 atoms, 4×4×4 k-mesh, 507 bands, 100 eV screening cutoff): 1.9 min on 16 vCPUs (Intel Xeon).", "G₀W₀@r²SCAN quasiparticle energies with their ground state, 2 runs (8 atoms, 4 k-points): 77 s (546 bands, 105 eV screening cutoff) and 3.1 min (1,025 bands, 165 eV screening cutoff) on 4 vCPUs (AMD EPYC).", "G₀W₀@r²SCAN quasiparticle energies with their ground state (8 atoms, 4 k-points, 1,975 bands, 260 eV screening cutoff): 4.8 min on 16 vCPUs (AMD EPYC).", "r²SCAN+rVV10 single point with band energies (8 atoms, 4×4×4 k-mesh, bands at 11 k-points): 14 s on 4 vCPUs (AMD EPYC).", "r²SCAN single point, 2 runs (8 atoms): 8 s (4×4×4 k-mesh) and 13 s (200 k-points) on 4 vCPUs (AMD EPYC).", "r²SCAN single point with band energies, 2 runs (8 atoms, 4×4×4 k-mesh): 10 s (bands at 18 k-points) and 19 s (bands at 62 k-points) on 4 vCPUs (AMD EPYC).", "r²SCAN+SOC single point with band energies (8 atoms, 4×4×4 k-mesh, with a search for the band edges over many further k-points): 14 s on 16 vCPUs (AMD EPYC).", "Together these used 2.3 vCPU-hours."]}}